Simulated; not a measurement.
{"formula": "Ga6Al", "space_group": "P4/nbm", "property": "relaxed structure and formation energy", "method": {"name": "r²SCAN", "program": "dft", "known_error": "On alloys and other crystals with few anions or none in our tests, it missed measured formation enthalpies by 0.05 eV per atom and volumes by 1.5% on average. Its competing phases and elements may have used any of our builds. Put on one zero, their energies agreed within 0.13 meV per atom in nine of ten, but about one magnetic run in fifty ended in another state."}, "notes": ["The hull is built from a list of measured and predicted phases of these elements, in the same method. Most of those were relaxed by a learned potential and then loosely by DFT, which in a few left the potential's cell as it was.", "The states at the Fermi level are averaged over about 0.1 eV.", "A label such as Ga1 counts that element's sites, in the structure's order.", "The formation energy is relative to α-Ga and fcc Al.", "Our list of phases has no other structure of this formula, so none was compared."], "caution": "Some of these results are doubtful; see the notes after them.", "structure": {"origin_choice": 2, "cell": {"a": 6.248, "c": 6.797}, "sites": [["Ga", "4g", 0.25, 0.25, 0.179], ["Ga", "8m", 0.0902, 0.9098, 0.3464], ["Al", "2c", 0.75, 0.25, 0]], "relaxed_in": "r²SCAN", "before_relaxation": {"source": "a calculated one from the Alexandria database", "space_group": "P4/nbm", "origin_choice": 2, "cell": {"a": 5.702, "c": 8.257}, "sites": [["Ga", "4g", 0.25, 0.25, 0.1506], ["Ga", "8m", 0.0735, 0.9265, 0.353], ["Al", "2c", 0.75, 0.25, 0]]}}, "values": {"formation_energy_eV_per_atom": 0.148, "energy_above_hull_meV_per_atom": 148, "cohesive_energy_eV_per_atom": 2.8, "band_gap_eV": 0.0, "states_at_fermi_level_per_eV_per_atom": 0.41, "unenhanced_sommerfeld_coefficient_mJ_per_K2_per_mol_of_atoms": 0.97, "density_g_per_cm3": 5.57, "volume_Å3_per_atom": 18.95, "magnetic_order": "none", "dimensions_of_bonding": 3, "is_polar": false, "nearest_neighbours_Å": {"Ga–Ga": 2.43, "Ga–Al": 2.75}, "neighbours": {"Ga1": "5 Ga (1 at 2.43 and 4 at 2.61 Å) [square pyramid]", "Ga2": "6 Ga at 2.61 to 2.89 Å and 1 Al at 2.75 Å", "Al": "4 Ga at 2.75 Å"}, "lowest_mixture_of_other_formulas": [{"formula": "Ga", "share_of_atoms": 0.857}, {"formula": "Al", "share_of_atoms": 0.143}], "energy_above_that_mixture_meV_per_atom": 148}, "notes_on_the_results": {"notes": ["DFT reaches this structure both by itself and after a learned potential has taken the relaxation's first steps. No distortion of lower symmetry was looked for, except any that an order of spins or orbitals brings, so the crystal may be unstable against one.", "The crystal's relaxation moved far from the starting structure.", "No moments survive from a start with parallel spins."]}, "run_times": {"relaxation_and_ground_state": ["The learned potential PET-MAD, first guess at the structure, which DFT may not use (14 atoms): 7 s on 4 vCPUs (AMD EPYC).", "r²SCAN single point, 5 runs (14 atoms): from 11 s (128 k-points, light settings) to 31 s (320 k-points) on 4 vCPUs (Intel Xeon), summing to 98 s.", "r²SCAN relaxation, 3 runs (14 atoms): from 6 s (320 k-points, 5 steps) to 23 s (150 k-points, 7 steps) on 16 vCPUs, summing to 38 s.", "r²SCAN relaxation, 2 runs (14 atoms, 64 k-points): 11 s (2 steps) and 28 s (11 steps) on 4 vCPUs (Intel Xeon).", "r²SCAN single point with band energies (14 atoms, 192 k-points, bands at 90 k-points): 5 s on 16 vCPUs (AMD EPYC).", "Together these used 21 vCPU-minutes."]}}